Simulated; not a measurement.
{"formula": "DyMn2", "space_group": "Fd-3m", "property": "magnetic moments under pressure", "method": {"name": "r²SCAN, from cells of slightly less and more volume with the shape and atoms relaxed, at 0 K", "program": "our DFT code", "known_error": "In our tests of r²SCAN on three strongly magnetic metals, the net moment's fall with pressure was within 12% of the measured one in two of them, but three times too small in YFe₂, and in 29 crystals whose d ln m/d ln V was 1 or more, another meta-GGA found no magnetic order in half, and typically differed by a factor of two in the rest; none of those tests used our PAW files with 4f in the core."}, "notes": ["r²SCAN can give V, Cr or Mn moments that are too large, or that the real metal lacks, and may then make it far too soft. In one test, on ten metals in which a third or more of the atoms were of those elements and had at least 1 μB, three bulk moduli were 24 to 43% below the measured ones, and the rest within 18%.", "The remaining notes are on the crystal's structure and ground state.", "Dy is calculated as trivalent, with its 4f electrons held in the core, so their moment and levels are left out. Its PAW file is pslibrary's, regenerated with an added f projector that was set by agreement with VASP.", "r²SCAN can give a metal moments that are too large, or that the real one lacks, and can choose the wrong order.", "r²SCAN's large moments on Mn made several metals' volumes over 5% too large in our tests."], "caution": "The crystal's structure or ground state is in some doubt; see the notes after the results.", "structure": {"origin_choice": 2, "cell": {"a": 7.815}, "sites": [["Dy", "8a", 0.125, 0.125, 0.125], ["Mn", "16d", 0.5, 0.5, 0.5]], "relaxed_in": "r²SCAN", "starting_structure": "a calculated one from the Materials Project"}, "values": {"log_moment_slope_with_log_volume": 0.68, "hydrostatic_bulk_modulus_GPa": 56.1}, "measured": ["The measured bulk modulus is 63 GPa, fitted with a large pressure derivative of 6.1, at room temperature, by x-ray diffraction under pressure (Reiß, thesis, 2000).", "A bulk modulus that is fitted to volumes under pressure depends on how fast the fit lets it rise with pressure, and can be off by several per cent. At room temperature it also tends to lie below its value at 0 K.", "Measured: bulk modulus 63.2 GPa (C15)."], "ground_state": {"method": "r²SCAN", "program": "our DFT code", "energy_above_hull_meV_per_atom": 0, "magnetic_order_without_4f_moments": "antiferromagnetic"}, "notes_on_the_results": {"notes": ["With 2% less and more volume (steps of 0.02 in ln V), and the shape and atoms relaxed, in the same magnetic order, the pressure changes by +1.15 and −1.09 GPa, which is a bulk modulus of 56.1 GPa.", "The integral of the spin density's size, which is 2.91 μB per atom, changes by −1.39% when squeezed and by +1.32% when stretched, so d ln m/d ln V is 0.68.", "The remaining notes are on the crystal's structure and ground state.", "In its magnetic order, a distortion strains the crystal by up to 0.8% and shifts atoms by up to 0.07 Å, which is averaged out in the structure that is given."]}, "run_times": {"this_property": ["Our DFT code, r²SCAN relaxation in a fixed cell, 5 runs (12 atoms, 392 k-points, spin-polarised): from 63 s (1 step) to 2.3 min (3 steps) on 16 vCPUs (Intel Xeon), summing to 6.8 min."]}}